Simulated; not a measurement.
{"formula": "GaBr3", "space_group": "P2_1/c", "property": "relaxed structure and ground state", "method": {"name": "RPBE", "program": "dft", "in_general": "The crystal is relaxed with density functional theory in a plane-wave PAW code, using RPBE, a GGA functional, with spin. DFT starts from a learned potential's guess (PET-MAD or PET-OMat) where that lies near the starting structure, and from the starting structure too where the guess goes far. A few collinear magnetic orders are tried wherever a moment survives, and the relaxation keeps the starting symmetry unless such an order lowers it. All this is at 0 K, for perfectly ordered crystals, without zero-point energy, spin–orbit coupling, a Hubbard U or long-range dispersion forces."}, "caution": "Some of these results are doubtful; see the notes after them.", "values": {"volume_Å3_per_atom": 56.07, "density_g_per_cm3": 2.29, "formation_energy_eV_per_atom": -0.891, "band_gap_eV": 3.5, "least_direct_gap_eV": 3.5, "magnetic_order": "none"}, "structure": {"cell": {"a": 10.103, "b": 7.154, "c": 13.198, "beta": 109.87}, "sites": [["Ga", "4e", 0.1834, 0.0152, 0.0481], ["Br", "4e", 0.0089, 0.6832, 0.4066], ["Br", "4e", 0.2923, 0.2806, 0.4666], ["Br", "4e", 0.3106, 0.6693, 0.6911]], "relaxed_in": "RPBE", "starting_structure": "a measured one from the Crystallography Open Database", "before_relaxation": {"space_group": "P2_1/c", "cell": {"a": 8.874, "b": 5.637, "c": 11.006, "beta": 107.81}, "sites": [["Ga", "4e", 0.2005, 0.0022, 0.0496], ["Br", "4e", 0.0014, 0.7233, 0.385], ["Br", "4e", 0.3276, 0.2485, 0.4531], ["Br", "4e", 0.3297, 0.7439, 0.7096]]}}, "measured": ["Measured at an unlisted temperature: a = 8.874 Å, b = 5.637 Å, c = 11.006 Å and β = 107.81° (Zeitschrift für Kristallographie 219, 88, 2004; COD 8103998). The relaxed volume is 71.2% larger. In the measured cell, the relaxed fractional coordinates put the farthest atom 0.47 Å from its measured place. One Ga atom's 4 nearest Br in the measured crystal lie at a mean of 2.36 Å, and in the relaxed one the same atoms lie at a mean of 2.41 Å. Either the calculation or the measurement may be at fault, since published coordinates are often much less sure than the cell."], "notes_on_the_results": {"notes": ["Relaxed GaBr₃: space group P2_1/c, 16 atoms in the primitive cell, 56.07 Å³ per atom, 2.29 g/cm³", "Neighbours: Ga has 4 Br (2 at 2.30 and 2 at 2.52 Å) [GaBr₄ tetrahedron, angles 92 to 122°]. Br1 has 2 Ga at 2.52 Å (88° apart). Br2 has 1 Ga at 2.30 Å. Br3 has 1 Ga at 2.30 Å. The shortest Ga–Ga distance is 3.49 Å.", "The strongest bonds, judged by their lengths, form separate Ga₂Br₆ groups, and the shortest contact between those is Br–Br at 4.88 Å.", "DFT ends in this structure from a learned potential's guess, which lay near the starting structure.", "Formation energy: −0.891 eV per atom, from α-Ga (space group Cmce) and solid Br₂ (space group Cmce).", "Magnetism: no moments survive from a start with parallel spins.", "Band gap (RPBE): 3.50 eV, direct, at Γ."], "on_the_method": {"caveats": ["Its layers, chains or molecules are all but unbound in this functional, so its volume probably depends on where the relaxation stopped."]}}, "run_times": {"this_calculation": ["RPBE single point (16 atoms, 24 k-points, spin-polarised): 11 s on 4 vCPUs (AMD EPYC).", "RPBE relaxation, 2 runs (16 atoms): 11 s (12 k-points, 2 steps) and 34 s (24 k-points, 12 steps) on 4 vCPUs (AMD EPYC).", "RPBE relaxation (16 atoms, 50 k-points, 2 steps): 6 s on 16 vCPUs (AMD EPYC).", "RPBE single point with band energies, 2 runs (16 atoms, 12 k-points): 9 s (bands at 28 k-points) and 10 s (bands at 54 k-points) on 16 vCPUs.", "Together these used 10 vCPU-minutes."]}}